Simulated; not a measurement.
{"formula": "Bi12GaO20", "space_group": "I23", "property": "relaxed structure and formation energy", "method": {"name": "r²SCAN", "program": "dft", "known_error": "On oxides and halides in our tests, it missed measured formation enthalpies by 0.07 eV per atom and volumes by 1% on average. Its competing phases and elements may have used any of our builds. Put on one zero, their energies agreed within 0.13 meV per atom in nine of ten, but about one magnetic run in fifty ended in another state."}, "notes": ["A learned potential took the relaxation's first steps, and DFT finished it. No distortion of lower symmetry was looked for, except any that an order of spins or orbitals brings, so the crystal may be unstable against one.", "The values with spin–orbit coupling rest on a further run, with no atom moved. All the others leave it out. In our tests on four compounds of Pb, formation energies lay 0.12 eV per atom below measured enthalpies on average without the coupling, and 0.03 below with it.", "The hull is built from a list of measured and predicted phases of these elements, in the same method. Most of those were relaxed by a learned potential and then loosely by DFT, which in a few left the potential's cell as it was.", "Without spin–orbit coupling, which lowers free atoms of Tl, Pb, Bi and Po, the cohesive energy is too high.", "The states at the Fermi level are averaged over about 0.1 eV.", "A label such as O1 counts that element's sites, in the structure's order.", "The formation energy is relative to rhombohedral Bi, α-Ga and O₂ molecules.", "Our list of phases has no other structure of this formula, so none was compared."], "caution": "Some of these results are doubtful; see the notes after them.", "structure": {"cell": {"a": 10.127}, "sites": [["Bi", "24f", 0.0109, 0.1747, 0.3162], ["Ga", "2a", 0, 0, 0], ["O", "8c", 0.1902, 0.1902, 0.1902], ["O", "8c", 0.3936, 0.3936, 0.3936], ["O", "24f", 0.0151, 0.3663, 0.7505]], "relaxed_in": "r²SCAN", "before_relaxation": {"source": "a calculated one from the Open Quantum Materials Database", "space_group": "I23", "cell": {"a": 10.087}, "sites": [["Bi", "24f", 0.0093, 0.1733, 0.3175], ["Ga", "2a", 0, 0, 0], ["O", "8c", 0.1918, 0.1918, 0.1918], ["O", "8c", 0.3925, 0.3925, 0.3925], ["O", "24f", 0.0128, 0.3674, 0.7552]]}}, "values": {"formation_energy_eV_per_atom": -1.31, "energy_above_hull_meV_per_atom": 23, "cohesive_energy_eV_per_atom": 3.95, "band_gap_eV": 0.0, "states_at_fermi_level_per_eV_per_atom": 0.38, "unenhanced_sommerfeld_coefficient_mJ_per_K2_per_mol_of_atoms": 0.89, "density_g_per_cm3": 9.27, "volume_Å3_per_atom": 15.74, "magnetic_order": "none", "formation_energy_with_spin_orbit_eV_per_atom": -1.153, "band_gap_with_spin_orbit_eV": 0.0, "states_at_fermi_level_with_spin_orbit_per_eV_per_atom": 0.38, "dimensions_of_bonding": 3, "is_polar": false, "nearest_neighbours_Å": {"Ga–O": 1.87, "Bi–O": 2.07}, "neighbours": {"Bi": "5 O (3 at 2.07 to 2.25 and 2 at 2.53 to 2.61 Å)", "Ga": "4 O at 1.87 Å [GaO₄ tetrahedron]", "O1": "3 Bi at 2.23 Å", "O2": "1 Ga at 1.87 Å and 3 Bi at 2.53 Å", "O3": "3 Bi (1 at 2.07, 1 at 2.25 and 1 at 2.61 Å, the nearest two 120° apart)"}, "shortest_distances_of_other_pairs_Å": {"Bi–Bi": 3.55, "Bi–Ga": 3.66}, "lowest_mixture_of_other_formulas": [{"formula": "Bi2O3", "space_group": "P2_1/c", "share_of_atoms": 0.72, "formation_energy_eV_per_atom": -1.284, "structure_is_from": "the Materials Project"}, {"formula": "Bi4O7", "space_group": "P-1", "share_of_atoms": 0.167, "formation_energy_eV_per_atom": -1.197, "structure_is_from": "the Materials Project"}, {"formula": "Bi2Ga4O9", "space_group": "Pbam", "share_of_atoms": 0.114, "formation_energy_eV_per_atom": -1.841, "structure_is_from": "the Materials Project"}], "energy_above_that_mixture_meV_per_atom": 23}, "notes_on_the_results": {"notes": ["Through its 5 O, Bi shares an edge with 1 Bi, and corners with 8 Bi (Bi–O–Bi 107 to 120°) and 1 Ga. Through its 4 O, Ga shares corners with 12 Bi.", "The relaxed crystal is itself among the listed phases, one from the Materials Project, and the Materials Project or the COD lists a sample in its space group.", "No moments survive from a start with parallel spins.", "Its Fermi level lies about 0.1 eV below a gap of about 2.8 eV, with 1 hole between them for every 33 atoms. A functional without exact exchange, or a high symmetry, can spread out a carrier that the real crystal traps."]}, "run_times": {"relaxation_and_ground_state": ["The learned potential PET-MAD, first guess at the structure, which DFT may not use (33 atoms): 12 s on 4 vCPUs (AMD EPYC).", "r²SCAN single point, 3 runs (33 atoms): from 22 s (32 k-points, light settings) to 58 s (3×3×3 k-mesh, spin-polarised) on 4 vCPUs (AMD EPYC), summing to 1.9 min.", "r²SCAN single point, 2 runs (33 atoms, 6×6×6 k-mesh): 12 s and 34 s (spin-polarised) on 16 vCPUs (AMD EPYC).", "r²SCAN relaxation (33 atoms, 5×5×5 k-mesh, 5 steps): 21 s on 16 vCPUs (AMD EPYC).", "r²SCAN single point with band energies (33 atoms, 5×5×5 k-mesh, bands at 35 k-points): 28 s on 16 vCPUs (AMD EPYC).", "r²SCAN single point with density of states (33 atoms, 32 k-points, 256-point k-mesh for the density of states): 23 s on 16 vCPUs (AMD EPYC).", "r²SCAN+SOC single point with density of states (33 atoms, 32 k-points, 256-point k-mesh for the density of states): 67 s on 16 vCPUs (AMD EPYC).", "Together these used 58 vCPU-minutes."]}}